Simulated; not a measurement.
{"formula": "Na4MoO5", "space_group": "I4", "property": "effective masses", "method": {"name": "r²SCAN without spin–orbit coupling or phonons, as the bare bands' conductivity masses, averaged over each edge's carriers at 300 K", "program": "The DFT code and BoltzTraP2 26.3.1"}, "notes": ["A carrier's mass is the harmonic mean over directions.", "The distance to the next band is the least at one k-point, among the states within 0.1 eV of the edge.", "Coordinates of k are in the reciprocal axes of the conventional cell.", "The remaining notes are on the crystal's structure and ground state.", "In a wide-gap oxide of Ti, V, Nb, Ta, Mo or W, the gap in r²SCAN is typically 0 to 15% below the measured edge of absorption, by our tests."], "caution": "Some of these results are doubtful; see the notes after them.", "structure": {"cell": {"a": 7.124, "c": 4.882}, "sites": [["Na", "8c", 0.094, 0.304, 0], ["Mo", "2a", 0, 0, 0.4471], ["O", "2a", 0, 0, 0.0795], ["O", "8c", 0.0797, 0.2473, 0.5242]], "relaxed_in": "r²SCAN", "starting_structure": "a calculated one from the Alexandria database"}, "values": {"electron_mass_mₑ": 11, "electron_masses_by_direction_mₑ": {"in the ab plane": 8.0, "along c": 36}, "electron_density_of_states_mass_mₑ": 24, "effective_density_of_conduction_states_at_300_K_per_cm3": 2.9e+21, "conduction_bottom_at": "near k = (0.85, 0.03, 0)", "distance_to_the_next_conduction_band_eV": 0.24, "hole_mass_mₑ": 18, "hole_masses_by_direction_mₑ": {"in the ab plane": 17, "along c": 20}, "hole_density_of_states_mass_mₑ": 19, "effective_density_of_valence_states_at_300_K_per_cm3": 2.1e+21, "valence_top_at": "near k = (0.85, 0.03, 0)", "distance_to_the_next_valence_band_eV": 0.61}, "ground_state": {"method": "r²SCAN", "program": "dft", "energy_above_hull_meV_per_atom": 6, "magnetic_order": "none"}, "notes_on_the_results": {"notes": ["HSE06 puts the conduction bottom at zone-boundary point k = (1, 0, 0), so the electrons' masses may differ from these.", "HSE06 puts the valence top at zone-boundary point k = (1, 0, 0), so the holes' masses may differ from these.", "The remaining notes are on the crystal's structure and ground state.", "The crystal lies 6 meV per atom above another structure of this formula, in space group P-1."], "on_the_method": {"known_error": "We have no test on bands as narrow as its electrons' and holes', whose masses depend strongly on the functional, and whose real carriers often hop as small polarons."}}, "run_times": {"this_property": ["r²SCAN single point with band energies, 2 runs (10 atoms, 96 k-points): 6 s (bands at 1 k-point) and 15 s (bands at 60 k-points) on 4 vCPUs (Intel Xeon).", "r²SCAN single point with band energies, 3 runs (10 atoms, 96 k-points): from 8 s (bands at 284 k-points) to 17 s (bands at 320 k-points) on 16 vCPUs, summing to 40 s.", "BoltzTraP2, band interpolation and Boltzmann transport (10 atoms, 4 bands, 320 irreducible k-points): 4 s on 4 vCPUs (AMD EPYC).", "Together these used 12 vCPU-minutes."]}}